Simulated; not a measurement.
{"step": "Mo(CO)6* → Mo(CO)5* + CO*", "covered_by": "NH*, 8 in the cell, or 4.6 a nm²", "face": "Mo(110)", "about": "Part of a network of reactions for the thermal atomic layer deposition of Mo on itself. The slab was cut from the crystal at rev-vdW-DF2's lattice (a = 3.149 Å), and is 6.7 Å thick, with its lowest 50% of atoms held. In rev-vdW-DF2's tests of this slab with Cl, CO and an adatom, a finer k-mesh than the energies' moved an energy of adsorption by up to 0.03 eV (1.5%), a wider cell (where the site was the same) by 0.02 eV (0.8%), and more held layers by 0.02 eV (0.9%), where the percentages are of those energies' mean size. ", "method": "Plane-wave PAW DFT in our DFT code. rev-vdW-DF2 made the structures and vibrations, from starts that learned potentials proposed, and r²SCAN+rVV10, optB88-vdW and RPBE are single points on those structures. optB88-vdW is close kin to rev-vdW-DF2, so their agreement shows little. RPBE has no dispersion, so it binds large fragments too weakly, to the slab and to each other. A star marks what is adsorbed. Energies are electronic, with no zero-point energy unless they say so. PET-MAD ran with D3 dispersion. The slab is Mo100, with its lowest 50 atoms held, in a cell of 1.75 nm² by 25 Å, with a dipole correction. Its k-mesh is 2×2 shifted for structures and 3×3 for energies, which are extrapolated from a Gaussian smearing of 0.2 eV. Each energy had a search for lower electronic states. rev-vdW-DF2's also tested for a magnet, and the other methods have spin only where it found one. In a bond or a structure the slab's atoms are marked (s) and the layer's (l), and z is from the slab's highest atom under the layer alone. Atoms count as bonded within 1.22 times the sum of their covalent radii plus 0.1 Å, and hollows of different stacking aren't told apart. Wavenumbers are with the slab held still, so by the reduced mass the stretch of a bond to one of its atoms is too low, by up to about half where that atom is much the lighter. The layer is held still too, so the stretch of a heavy atom's bond to one of its light atoms can be several times too low. The layer's copies are spectators, and whatever the equation names is added to them. Every structure has that same count, which stay whole on the slab but are arranged anew, and its energy is taken against the layer alone, as its own search arranged it, which needn't be the lowest way. What is added can squeeze the spectators into the rest of a small cell, which can cost more than on a wide face at this coverage. Only a metal atom that is added, bare or in a complex, may bond to spectators, and not if one of its ligands is their like. Any other bond to one counts as another species, and so as another step. Whether such a layer would form, or last at a process's temperature, isn't tested here. Each reactant and product is at its lowest found, in a cell of its own with the whole layer. But Mo(CO)6* was sought by landing the free molecule, so a lower form may lie behind a barrier. A path may pass through such a form, and the values still count from the given one.", "the_layer_alone_in_rev-vdW-DF2": {"copies_by_their_bonds": {"N to 3 Mo": 6, "N to 4 Mo": 2}}, "search": "The learned potential PET-MAD began 18 scans and 40 guesses with the bonds half made, tried tops in 64 further arrangements of the spectators, and refined the lowest. DFT tried 3 of its lowest paths, and a lower one may exist. Moves between sites, of the spectators too, are taken to be faster than the step.", "known_errors": ["Against 15 barriers of small molecules on Ru, Rh, Ir and NiAl, derived from measurements (three are those of functionals that match molecular beams, one of them RPBE), the mean absolute error was 0.41 eV (46% of the mean size) in rev-vdW-DF2, 0.50 (55%) in r²SCAN+rVV10, 0.35 (39%) in optB88-vdW and 0.16 (18%) in RPBE. On average rev-vdW-DF2 put the 7 from the gas 0.56 eV (77%) too low, the 5 splittings on the surface 0.29 eV (31%) too low and the 3 recombinations 0.28 eV (22%) too high. In rev-vdW-DF2, 29 differences between them of over 0.2 eV (0.87 on average) were 58% off, and 86% had the right sign. So rev-vdW-DF2 missed our pass mark (0.2 eV and 25%, with differences under 50% off and 85% right in sign). RPBE met it. Trends between faces are barely tested. No measured case had a halogen, a precursor or a large ligand, or was on Mo or a silicide.", "In all 26 whole reactions that were checked against tabulated enthalpies (of metal halides, carbonyls and RuO₄), all four methods put the way from the gaseous precursor to the film too far uphill, by a mean 1.6 to 1.9 eV a molecule (47% to 57% of the mean size). Their spread doesn't show this error, and how it's shared among the steps is unknown.", "That check is of clean faces. Among spectators only two values were checked, water's binding among O on Ru and CO's barrier to burning among O on Rh (with 0.44 of a layer, against the measured 0.5), and the mean absolute error was 0.18 eV (20% of the mean size) in rev-vdW-DF2, 0.33 (37%) in r²SCAN+rVV10, 0.18 (21%) in optB88-vdW and 0.27 (30%) in RPBE. These are too few for a pass.", "A lower arrangement may exist. A fragment that is no step's reactant has seldom had such a start.", "Of 161 random states and tops on covered faces, a search twice as long from another seed found one lower by over 0.1 eV for 29 (18%), by 1.12 eV at most, and only a higher one for 25. It found one for 1 of the 2 that had none.", "In 14 random cases with no spin in the narrower cells, VASP's r²SCAN+rVV10 gave the saddles' heights over their two ends within 0.008 eV of this program's on average (1.0% of their mean size), and 0.04 eV at worst."], "outcome": "On the lowest proposed path DFT found no saddle, and its start relaxed straight to the products. The top is no stationary point: DFT relaxed it with its reacting coordinates held where PET-MAD's path was highest, and with springs on any other bond within the adsorbate that was about to part.", "top_above_the_reactants_eV": {"covered": {"rev-vdW-DF2": 0.21, "r²SCAN+rVV10": 0.14, "optB88-vdW": 0.14, "RPBE": 0.01, "range": "0.20 eV, 160% of their mean size (0.07 eV without RPBE)"}, "clean": {"rev-vdW-DF2": 0.08, "r²SCAN+rVV10": 0.11, "optB88-vdW": 0.03, "RPBE": -0.08}}, "top_above_the_free_molecule_eV": {"covered": {"rev-vdW-DF2": -4.34, "r²SCAN+rVV10": -4.84, "optB88-vdW": -4.12, "RPBE": -1.76, "range": "3.08 eV, 82% of their mean size (0.72 eV without RPBE)", "signs": "agree"}, "clean": {"rev-vdW-DF2": -4.61, "r²SCAN+rVV10": -5.15, "optB88-vdW": -4.38, "RPBE": -2.14}}, "entrance": "PET-MAD pressed the molecule through the layer onto the slab and lifted it off in several ways, and DFT relaxed only the highest point of the lowest one or two, with the height of its centre held and springs that keep its bonds from stretching far, which can raise it. A point whose layer then moved by over 0.8 Å is passed over, so the easiest way in may be lower. It lay 4.6 Å from the slab, and at -0.30 eV against the free molecule in rev-vdW-DF2. So no clear barrier over the gas was seen, but the potential may hide one further in. The layer moved by up to 0.4 Å in that relaxation, so a point further in may lie higher.", "rates": {"about": "By transition-state theory, at kT/h over the highest in free energy of the top and the two sides, with no tunnelling, diffusion or count of equivalent paths. Where two fragments meet, a constant is per site, and is to be multiplied by both coverages. The adsorbate's atoms vibrate harmonically on a rigid slab, with imaginary modes and those under 50 cm⁻¹ raised to that, which understates the entropy of what is loosely bound. They leave out the layer's own vibrations and the entropy of its arrangements. The products apart have no energy here, so no rise to them is counted.", "°C": [200, 300, 400], "forward": {"rev-vdW-DF2_zero_point_change_to_the_top_eV": -0.01, "rev-vdW-DF2_prefactor_over_the_top_at_300_°C_per_s": "1.2e+13", "log10_rate_constant_per_s": {"rev-vdW-DF2": [10.9, 11.4, 11.6], "r²SCAN+rVV10": [11.7, 12.0, 12.2], "optB88-vdW": [11.6, 11.9, 12.1], "RPBE": [13.0, 13.1, 13.1], "range": [2.1, 1.7, 1.5], "range_without_RPBE": [0.8, 0.6, 0.6]}}, "from_the_gas": {"about": "Of an ideal gas that is trapped at every collision, and then either leaves or takes this step, on 15 sites a nm². It assumes a free way to where the path begins, which may be a ready hole in the layer, so the real chance may be orders of magnitude lower.", "collisions_per_site_and_s_at_10_Pa": [5000.0, 4500.0, 4200.0], "log10_chance_per_collision_if_the_way_in_is_free": {"rev-vdW-DF2": [0.0, 0.0, 0.0], "r²SCAN+rVV10": [0.0, 0.0, 0.0], "optB88-vdW": [0.0, 0.0, 0.0], "RPBE": [0.0, 0.0, 0.0], "range": [0.0, 0.0, 0.0], "range_without_RPBE": [0.0, 0.0, 0.0]}}}, "in_rev-vdW-DF2": {"apart": {"Mo(CO)6*": "Mo to 3 Mo; C to 3 Mo (×3); O to 2 Mo (×2); O to 1 Mo"}, "along_the_path": {"top": {"eV_against_the_top_on_the_structures_mesh": 0.0, "parting_Mo1–C12_Å": 2.91, "bonded": "Mo to 4 Mo; C to 3 Mo (×2); O to 2 Mo (×2); C to 2 Mo"}, "after": {"eV_against_the_top_on_the_structures_mesh": -0.12, "parting_Mo1–C12_Å": 3.44, "bonded": "Mo to 4 Mo; C to 3 Mo (×3); O to 2 Mo (×2)"}}, "at_the_top": {"bonds_to_the_slab_Å": {"Mo1–Mo(s)": [2.66, 3.03, 3.2, 3.24], "C4–Mo(s)": [2.08, 2.22, 2.33], "O5–Mo(s)": [2.15, 2.25], "C6–Mo(s)": [2.06, 2.27, 2.35], "O7–Mo(s)": [2.15, 2.37], "C12–Mo(s)": [2.01, 2.43]}, "own_bonds_Å": {"Mo1–C2": 2.03, "C2–O3": 1.16, "Mo1–C4": 2.27, "C4–O5": 1.37, "Mo1–C6": 2.25, "C6–O7": 1.35, "Mo1–C8": 1.98, "C8–O9": 1.16, "Mo1–C10": 2.03, "C10–O11": 1.16, "C12–O13": 1.19}, "bader_charge_e": -2.98, "bader_charges_e": {"Mo1": 1.17, "C2": 0.81, "O3": -1.13, "C4": -0.26, "O5": -1.06, "C6": -0.18, "O7": -1.06, "C8": 0.82, "O9": -1.12, "C10": 0.83, "O11": -1.12, "C12": 0.45, "O13": -1.13}, "work_function_eV": {"the_layer_alone": 3.69, "with_it": 4.49}, "wavenumbers_cm-1": "38i 37 47 57 66 71 78 103 114 125 154 223 262 271 287 301 324 342 384 392 398 401 404 416 422 433 435 447 483 494 529 543 559 998 1059 1697 1916 1930 1966", "to_the_nearest_spectators_Å": ["O7–N(l) 2.87", "O5–N(l) 3.08", "O5–N(l) 3.09"], "structure_Å": "Mo1 0.00 0.00 2.22; C2 -1.76 -0.31 3.18; O3 -2.77 -0.50 3.73; C4 2.06 -0.12 1.28; O5 3.37 -0.18 1.66; C6 -0.92 1.86 1.35; O7 -1.30 3.09 1.75; C8 0.63 1.41 3.46; O9 1.04 2.30 4.08; C10 0.96 -1.36 3.38; O11 1.56 -2.07 4.07; C12 -1.00 -2.67 1.61; O13 -0.98 -3.43 2.53; Mo(s) -1.19 -1.58 -0.07; Mo(s) -2.03 0.95 -0.13; Mo(s) 1.52 -1.58 -0.10; Mo(s) 0.78 1.08 -0.08; Mo(s) 3.51 1.17 0.00; Mo(s) 4.32 -1.47 0.09; Mo(s) -0.21 3.51 -0.05; Mo(s) -2.86 3.56 0.03; Mo(s) -0.22 -4.17 -0.14; N(l) 0.79 4.94 1.08; N(l) 3.93 -3.18 1.22; N(l) 3.78 2.85 1.24"}}, "notes": ["Where a top lies below the reactants or the products, the barrier is only the rise to the higher of those."], "run_times": ["a search for a fragment's layers with the learned potential PET-MAD (158 atoms): 1,638 s on 16 vCPUs (AMD EPYC).", "anneals by molecular dynamics, and relaxations with a learned potential, and not DFT (116 atoms): 90 s on one shared H100.", "relaxations with a learned potential, and not DFT (116 atoms): 1 s on one shared H100.", "rev-vdW-DF2 relaxation of a slab in our DFT code, 4 runs (116 atoms): 128 to 155 s each on 16 vCPUs (AMD EPYC).", "rev-vdW-DF2 single point on a slab in our DFT code, with a search for lower electronic states, 3 runs (116 atoms): 83 to 622 s each on 16 vCPUs (AMD EPYC).", "a search for a fragment's poses with the learned potential PET-MAD (113 atoms): 598 s on 16 vCPUs (AMD EPYC).", "a search for a step's saddles with the learned potential PET-MAD, 2 runs (113 to 129 atoms): 1,809 to 4,063 s each on 16 vCPUs (AMD EPYC).", "a search for a fragment's poses among spectators with the learned potential PET-MAD (129 atoms): 1,846 s on 16 vCPUs (AMD EPYC).", "rev-vdW-DF2 search for a saddle and its ends in our DFT code, with the learned potential PET-MAD choosing the steps (129 atoms): 5,105 s on 16 vCPUs (AMD EPYC).", "r²SCAN+rVV10 single point on a slab in our DFT code, with a search for lower electronic states, 2 runs (116 to 129 atoms): 386 to 469 s each on 16 vCPUs (AMD EPYC).", "optB88-vdW single point on a slab in our DFT code, with a search for lower electronic states, 2 runs (116 to 129 atoms): 137 to 174 s each on 16 vCPUs (AMD EPYC).", "RPBE single point on a slab in our DFT code, with a search for lower electronic states, 2 runs (116 to 129 atoms): 105 to 188 s each on 16 vCPUs (AMD EPYC).", "a run of our DFT code that needed more memory (129 atoms): 403 s on 16 vCPUs (AMD EPYC).", "rev-vdW-DF2 single point on a slab in our DFT code, with a search for lower electronic states (129 atoms): 326 s on 32 vCPUs (AMD EPYC).", "rev-vdW-DF2 force constants of an adsorbate by finite differences in our DFT code, 3 runs (129 atoms): 1,258 to 1,765 s each on 16 vCPUs (AMD EPYC)."]}